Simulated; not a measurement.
{"formula": "Ba6NiPd", "space_group": "P-31c", "property": "orbital make-up of the electronic states", "method": {"name": "r²SCAN, with Löwdin's projections of the states", "program": "our DFT code", "known_error": "In our tests on 61 crystals, our DFT code and VASP agreed within 0.05 eV on a centre and 1 point on a share nine times in ten, but another choice of orbitals often changes a share by 10 to 60% of itself, and typically moves a centre by 0.1 eV, or by 0.3 for an early metal's d and 0.7 for a metal's p."}, "notes": ["Our DFT code projects the states on free atoms' orbitals, made orthogonal by Löwdin's method, and our own script averages over energy, so counts and shares are approximate.", "A shell's centre is the mean energy of the middle 80% of its filled states, over all its element's atoms, and its marks are the means around their 10% and 90% points. Its count includes its share of the bonds, so a formally empty shell has one too.", "Energies are from the Fermi level, and states are counted down to −12 eV, or −17 for Ba 5p. A shell may have gaps between its marks, so its centre is a mean and needn't be a level. Weight in a distant band can pull a mark far out, and the centre too.", "Densities of states are of both spins, and are converged to about 5%, except beside narrow peaks and in dips. Those at the Fermi level are averaged over about 0.1 eV, so beside a steep edge they take in its tail.", "The rest of the states lies in shells that aren't named, such as most elements' outer s, or in no orbital, as between the atoms. Most metals' empty p shells aren't projected on, so their neighbours' counts and shares take in part of that weight.", "The empty d shell of Ba is projected on for the shares, and not for the counts.", "The d shell of Ba is wide enough to take in part of the neighbours' states, so its weight at the Fermi level can be too high.", "These states are calculated without spin–orbit coupling, which would split Ba 5p.", "The remaining notes are on the crystal's structure and ground state.", "r²SCAN can give a metal moments that are too large, or that the real one lacks, and can choose the wrong order."], "values": {"filled_shells": {"Ba 5p": {"electrons_per_atom": 6.0, "centre_eV": -14.4, "lower_mark_eV": -14.6, "upper_mark_eV": -14.2}, "Ni 3d": {"electrons_per_atom": 9.2, "centre_eV": -1.41, "lower_mark_eV": -1.6, "upper_mark_eV": -1.2}, "Pd 4d": {"electrons_per_atom": 9.7, "centre_eV": -2.88, "lower_mark_eV": -2.9, "upper_mark_eV": -2.8}}, "states_at_the_fermi_level_per_eV_per_atom": 0.63, "mean_states_per_eV_per_atom_in_ranges_from_the_fermi_level": {"−1.5 to 0 eV": 1.23, "−0.3 to 0 eV": 0.7, "0 to 0.3 eV": 0.65, "0 to 1.5 eV": 1.55}, "shares_at_the_fermi_level_percent": {"Ba 5d": 71, "Ni 3d": 2, "Pd 4d": 1, "the rest": 26}, "states_at_the_fermi_level_per_eV_per_atom_of_its_element": {"Ba 5d": 0.59, "Ni 3d": 0.12, "Pd 4d": 0.045}}, "structure": {"cell": {"a": 7.812, "c": 14.953}, "sites": [["Ba", "12i", 0.0099, 0.3306, 0.1229], ["Ni", "2b", 0, 0, 0], ["Pd", "2c", "1/3", "2/3", 0.25]], "relaxed_in": "r²SCAN", "starting_structure": "a calculated one from the Alexandria database"}, "ground_state": {"method": "r²SCAN", "program": "our DFT code", "energy_above_hull_meV_per_atom": 38, "magnetic_order": "ferromagnetic"}, "notes_on_the_results": {"notes": ["Within 1.5 eV of the Fermi level the density of states, per eV and atom and averaged over about 0.1 eV, is highest (3.41) at −1.30 eV. It stays above half of that from −1.68 to −1.18 eV, which reaches beyond those 1.5 eV. Within 1.5 eV of the Fermi level it is lowest (0.63) at the Fermi level."]}, "run_times": {"this_property": ["Our DFT code, r²SCAN single point with density of states, 2 runs (16 atoms, 108 k-points, 500-point k-mesh for the density of states, spin-polarised): 9.4 to 12 min each on 16 vCPUs (AMD EPYC).", "Of these, the runs added for the analysis of the shells (methods run: r²SCAN) used 3.2 vCPU-hours.", "Of these, the runs added for the analysis of the Fermi level (methods run: r²SCAN) used 2.5 vCPU-hours.", "A calculation may also rest on runs that weren't added for it."]}}